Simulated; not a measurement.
{"formula": "C5H4CuN2O4", "space_group": "P2_1/c", "property": "one free layer's structure and bands, and the energy to peel it off the crystal", "method": {"name": "r²SCAN+rVV10, with HSE06 for the gap that is marked so", "program": "dft", "known_error": "Layers with moments or a Hubbard U are all but untested against measurement, and in our tests of r²SCAN+rVV10 on others its exfoliation energies lay within the wide scatter of measurements for three crystals and 35% under the one measurement for a fourth, the gaps of 11 monolayers were on average a fifth narrower than tunnelling spectra give on a substrate (which itself narrows them), and the ionisation energies of three dichalcogenides were within 0.15 eV of the usual values on a substrate, so that with the narrow gaps their affinities came out 0.4 to 0.6 eV too large, while wide-gap BN's ionisation energy was 1.5 eV too small. Those tests were all without HSE06."}, "notes": ["The layers touch through hydrogen atoms and may be held by hydrogen bonds, which hold none of the crystals in our tests.", "The gap is called direct or indirect in the zone of the layer's magnetic cell.", "Here k is in the reciprocal vectors of the layer's cell.", "The layer's values leave out spin–orbit coupling.", "The free layer keeps the order of spins that it has within the crystal, and no other was tried.", "The shortest contact between the crystal's layers is O–H.", "The layer was relaxed with about 14 Å of vacuum between its images, keeping its symmetry, and wasn't tested for distortions or unstable vibrations. Its cell is converged to about 0.3% by its stress, with any steps made between relaxations in fixed cells.", "The space group and the ground state are the bulk crystal's, as are the sizes of the errors in the later notes, though their warnings about the method hold for the layer too.", "The remaining notes are on the crystal's structure and ground state.", "r²SCAN binds monovalent Cu in oxides too weakly against divalent Cu and the metal, by about 0.1 eV for each Cu atom in our test against measurement. So it makes Cu₂O unstable against CuO and Cu, though the real one is stable.", "Without a U, the gap in r²SCAN+rVV10 of a compound with moments on an open d shell can be several times too narrow.", "r²SCAN+rVV10 can choose the wrong magnetic order, or give one to a crystal that really has none."], "caution": "Some of these results are doubtful; see the notes after them.", "values": {"exfoliation_energy_meV_per_Å2": 49.2, "exfoliation_energy_meV_per_atom": 59, "layer_band_gap_eV": 1.0, "layer_gap_is_direct": null, "layer_least_direct_gap_eV": 1.0, "layer_least_direct_gap_at": "Γ", "layer_band_gap_hse06_eV": 3.51, "layer_ionisation_energy_eV": 4.21, "layer_electron_affinity_eV": 3.21, "layer_magnetic_order": "antiferromagnetic", "layer_thickness_between_outermost_nuclei_Å": 7.39, "layer_strain_when_freed_percent": {"least": -1.1, "greatest": 1.0}, "layer_spacing_in_the_crystal_Å": 8.25, "shortest_contact_between_layers_Å": 1.79}, "structure": {"free_layer": {"layer_group_in_its_standard_setting": "p2_1/b11", "cell": {"a": 12.437, "b": 12.437, "gamma": 97.03}, "columns": ["element", "x", "y", "height_Å", "moment_within_its_sphere_μB"], "atoms": [["Cu", 0.191, 0.4297, -0.843, 0.67], ["Cu", 0.4297, 0.691, -0.843, 0.67], ["Cu", 0.691, 0.9297, -0.843, -0.67], ["Cu", 0.9297, 0.191, -0.843, -0.67], ["Cu", 0.0703, 0.809, 0.843, -0.67], ["Cu", 0.309, 0.0703, 0.843, -0.67], ["Cu", 0.5703, 0.309, 0.843, 0.67], ["Cu", 0.809, 0.5703, 0.843, 0.67], ["C", 0.0152, 0.9649, -3.271, 0.0], ["C", 0.4649, 0.0152, -3.271, 0.0], ["C", 0.5152, 0.4649, -3.271, 0.0], ["C", 0.9649, 0.5152, -3.271, 0.0], ["C", 0.0657, 0.3819, -3.144, 0.0], ["C", 0.3819, 0.5657, -3.144, 0.0], ["C", 0.5657, 0.8819, -3.144, 0.0], ["C", 0.8819, 0.0657, -3.144, 0.0], ["C", 0.0534, 0.065, -2.79, 0.0], ["C", 0.065, 0.5534, -2.79, 0.0], ["C", 0.5534, 0.565, -2.79, 0.0], ["C", 0.565, 0.0534, -2.79, 0.0], ["C", 0.2337, 0.7585, -0.73, 0.0], ["C", 0.2585, 0.2337, -0.73, 0.0], ["C", 0.7337, 0.2585, -0.73, 0.0], ["C", 0.7584, 0.7337, -0.73, 0.0], ["C", 0.4465, 0.4621, -0.147, 0.0], ["C", 0.4621, 0.9465, -0.147, 0.0], ["C", 0.9465, 0.9621, -0.147, 0.0], ["C", 0.9621, 0.4465, -0.147, 0.0], ["C", 0.0379, 0.5535, 0.147, 0.0], ["C", 0.0535, 0.0379, 0.147, 0.0], ["C", 0.5379, 0.0535, 0.147, 0.0], ["C", 0.5535, 0.5379, 0.147, 0.0], ["C", 0.2415, 0.2663, 0.73, 0.0], ["C", 0.2663, 0.7415, 0.73, 0.0], ["C", 0.7416, 0.7663, 0.73, 0.0], ["C", 0.7663, 0.2415, 0.73, 0.0], ["C", 0.435, 0.9466, 2.79, 0.0], ["C", 0.4466, 0.435, 2.79, 0.0], ["C", 0.935, 0.4466, 2.79, 0.0], ["C", 0.9466, 0.935, 2.79, 0.0], ["C", 0.1181, 0.9343, 3.144, 0.0], ["C", 0.4343, 0.1181, 3.144, 0.0], ["C", 0.6181, 0.4343, 3.144, 0.0], ["C", 0.9343, 0.6181, 3.144, 0.0], ["C", 0.0351, 0.4848, 3.271, 0.0], ["C", 0.4848, 0.5351, 3.271, 0.0], ["C", 0.5351, 0.9848, 3.271, 0.0], ["C", 0.9848, 0.0351, 3.271, 0.0], ["O", 0.2383, 0.3005, -1.624, 0.05], ["O", 0.3005, 0.7383, -1.624, 0.05], ["O", 0.7383, 0.8005, -1.624, -0.05], ["O", 0.8005, 0.2383, -1.624, -0.05], ["O", 0.1439, 0.7896, -0.948, -0.04], ["O", 0.2896, 0.1439, -0.948, -0.04], ["O", 0.6439, 0.2896, -0.948, 0.04], ["O", 0.7896, 0.6439, -0.948, 0.04], ["O", 0.0057, 0.3669, -0.519, 0.0], ["O", 0.3668, 0.5057, -0.519, 0.01], ["O", 0.5057, 0.8669, -0.519, 0.0], ["O", 0.8669, 0.0057, -0.519, -0.01], ["O", 0.0527, 0.1389, -0.016, -0.05], ["O", 0.1389, 0.5527, -0.016, 0.05], ["O", 0.5527, 0.639, -0.016, 0.05], ["O", 0.639, 0.0527, -0.016, -0.05], ["O", 0.3611, 0.9473, 0.016, -0.05], ["O", 0.4473, 0.361, 0.016, 0.05], ["O", 0.861, 0.4473, 0.016, 0.05], ["O", 0.9473, 0.861, 0.016, -0.05], ["O", 0.1332, 0.9943, 0.519, -0.01], ["O", 0.4943, 0.1331, 0.519, 0.0], ["O", 0.6331, 0.4943, 0.519, 0.01], ["O", 0.9943, 0.6331, 0.519, 0.0], ["O", 0.2104, 0.3561, 0.948, 0.04], ["O", 0.3561, 0.7104, 0.948, 0.04], ["O", 0.7104, 0.8561, 0.948, -0.04], ["O", 0.8561, 0.2104, 0.948, -0.04], ["O", 0.1995, 0.7617, 1.624, -0.05], ["O", 0.2617, 0.1995, 1.624, -0.05], ["O", 0.6995, 0.2617, 1.624, 0.05], ["O", 0.7617, 0.6995, 1.624, 0.05], ["N", 0.4066, 0.4676, -3.503, 0.0], ["N", 0.4676, 0.9066, -3.503, 0.0], ["N", 0.9066, 0.9676, -3.503, 0.0], ["N", 0.9676, 0.4066, -3.503, 0.0], ["N", 0.1276, 0.469, -2.7, 0.03], ["N", 0.469, 0.6276, -2.7, 0.03], ["N", 0.6276, 0.969, -2.7, -0.03], ["N", 0.969, 0.1276, -2.7, -0.03], ["N", 0.031, 0.8724, 2.7, -0.03], ["N", 0.3724, 0.031, 2.7, -0.03], ["N", 0.531, 0.3724, 2.7, 0.03], ["N", 0.8724, 0.531, 2.7, 0.03], ["N", 0.0324, 0.5934, 3.503, 0.0], ["N", 0.0934, 0.0324, 3.503, 0.0], ["N", 0.5324, 0.0934, 3.503, 0.0], ["N", 0.5934, 0.5324, 3.503, 0.0], ["H", 0.3511, 0.4034, -3.695, 0.0], ["H", 0.4034, 0.8511, -3.695, 0.0], ["H", 0.8511, 0.9034, -3.695, 0.0], ["H", 0.9034, 0.3511, -3.695, 0.0], ["H", 0.0541, 0.8932, -3.424, 0.0], ["H", 0.3932, 0.0541, -3.424, 0.0], ["H", 0.5541, 0.3932, -3.424, 0.0], ["H", 0.8932, 0.5541, -3.424, 0.0], ["H", 0.087, 0.3006, -3.145, 0.0], ["H", 0.3007, 0.587, -3.145, 0.0], ["H", 0.587, 0.8006, -3.145, 0.0], ["H", 0.8006, 0.087, -3.145, 0.0], ["H", 0.0946, 0.6343, -2.462, 0.0], ["H", 0.1343, 0.0946, -2.462, 0.0], ["H", 0.5946, 0.1343, -2.462, 0.0], ["H", 0.6343, 0.5946, -2.462, 0.0], ["H", 0.3657, 0.4054, 2.462, 0.0], ["H", 0.4054, 0.8657, 2.462, 0.0], ["H", 0.8657, 0.9054, 2.462, 0.0], ["H", 0.9054, 0.3657, 2.462, 0.0], ["H", 0.1993, 0.913, 3.145, 0.0], ["H", 0.413, 0.1993, 3.145, 0.0], ["H", 0.6994, 0.413, 3.145, 0.0], ["H", 0.913, 0.6994, 3.145, 0.0], ["H", 0.1068, 0.4459, 3.424, 0.0], ["H", 0.4459, 0.6068, 3.424, 0.0], ["H", 0.6068, 0.9459, 3.424, 0.0], ["H", 0.9459, 0.1068, 3.424, 0.0], ["H", 0.0966, 0.6489, 3.695, 0.0], ["H", 0.1489, 0.0966, 3.695, 0.0], ["H", 0.5966, 0.1489, 3.695, 0.0], ["H", 0.6489, 0.5966, 3.695, 0.0]], "relaxed_in": "r²SCAN+rVV10"}, "bulk_crystal": {"cell": {"a": 8.263, "b": 9.221, "c": 8.331, "beta": 92.48}, "sites": [["Cu", "4e", 0.1272, 0.239, 0.3967], ["C", "4e", 0.0194, 0.014, 0.0914], ["C", "4e", 0.0845, 0.5323, 0.0115], ["C", "4e", 0.4007, 0.0661, 0.8092], ["C", "4e", 0.4338, 0.5643, 0.6831], ["C", "4e", 0.4797, 0.232, 0.4207], ["O", "4e", 0.0251, 0.0826, 0.8115], ["O", "4e", 0.0915, 0.1279, 0.13], ["O", "4e", 0.0923, 0.6599, 0.0652], ["O", "4e", 0.2024, 0.0449, 0.4768], ["N", "4e", 0.3481, 0.1945, 0.8734], ["N", "4e", 0.3869, 0.6928, 0.6125], ["H", "4e", 0.2716, 0.7322, 0.593], ["H", "4e", 0.3165, 0.5139, 0.2623], ["H", "4e", 0.347, 0.4849, 0.7189], ["H", "4e", 0.4812, 0.1275, 0.4781]], "relaxed_in": "r²SCAN+rVV10", "starting_structure": "a measured one from the Crystallography Open Database"}}, "ground_state": {"method": "r²SCAN+rVV10", "program": "dft", "energy_above_hull_meV_per_atom": 166, "magnetic_order": "antiferromagnetic"}, "notes_on_the_results": {"notes": ["The layer changes its shape when it's freed, with atoms moving by up to 4.2 Å.", "The layer's gap comes out indirect, with its valence top at Γ and its conduction bottom at k = (0.5, 0), but by under 0.1 eV, too little for the method to settle.", "In HSE06, by the DFT code, at the same positions and without spin–orbit coupling, the layer's gap is 3.51 eV. The crystal's gap in HSE06 is 3.83 eV.", "The cell given is the layer's magnetic one, with 2 times the area of its chemical cell."]}, "run_times": {"this_property": ["r²SCAN+rVV10 single point, 5 runs (128 atoms, spin-polarised): from 61 s (16 k-points) to 74 s (4 k-points, cell with vacuum) on 16 vCPUs (AMD EPYC), summing to 5.8 min.", "r²SCAN+rVV10 relaxation in a fixed cell, 6 runs (128 atoms, 4 k-points, spin-polarised, cell with vacuum): from 3.8 min (11 steps) to 7.0 min (23 steps) on 16 vCPUs (AMD EPYC), summing to 32 min.", "r²SCAN+rVV10 single point with band energies, 2 runs (128 atoms, 4 k-points, spin-polarised, cell with vacuum): 3.0 min (bands at 20 k-points) and 5.7 min (bands at 44 k-points) on 16 vCPUs (AMD EPYC).", "HSE06 single point with band energies, 2 runs (128 atoms, spin-polarised): 1.7 min (4 k-points, bands at 2 k-points) and 5.4 min (2 k-points, bands at 3 k-points, cell with vacuum) on 32 vCPUs.", "Together these used 16 vCPU-hours."]}}